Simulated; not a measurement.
{"formula": "WSi", "space_group": "P4/nmm", "property": "phonon-limited electrical resistivity", "method": {"name": "Harmonic phonons and their coupling to the electrons by linear response in PBEsol, with spin–orbit coupling, and then the Boltzmann equation, whose result our own script scales to the converged plasma energy", "program": "dft", "known_error": "In our tests on 16 heavy metals it gave 0.6 to 1.3 times the measured resistivities, and typically 0.85 times."}, "notes": ["The mesh of phonons stands for a supercell 13 Å wide. The electrons' smearing of 0.4 eV, with which the phonons were calculated, can hide a weak charge-density wave. For the sums over the Fermi surface, the phonons and their coupling were interpolated onto a much denser mesh.", "The resistivity that is given without an axis is the inverse of the conductivity's mean over directions, the mean free path is a mean too, and the plasma energy a root mean square.", "In our tests on 19 superconductors, which were without spin–orbit coupling, λ in PBEsol missed the value inferred from experiment by a factor of 1.4 on average.", "It's in PBEsol since we don't run r²SCAN's linear response with spin–orbit coupling."], "caution": "Some of these results are doubtful; see the notes after them.", "structure": {"origin_choice": 2, "cell": {"a": 3.168, "c": 5.576}, "sites": [["W", "2c", 0.25, 0.25, 0.1503], ["Si", "2c", 0.25, 0.25, 0.6248]], "relaxed_in": "r²SCAN", "starting_structure": "a calculated one, made by putting other elements into a structure from the Materials Project or the Crystallography Open Database and relaxing it with the learned potential PET-OMat"}, "values": {"resistivity_300K_microohm_cm": 17, "resistivity_by_axis_300K_microohm_cm": {"a": 17, "c": 17}, "resistivity_rise_300K_percent_per_K": 0.39, "resistivity_77K_microohm_cm": 2.0, "resistivity_of_8nm_wire_along_best_of_three_axes_300K_microohm_cm": 44, "current_weighted_mean_free_path_300K_nm": 17, "drude_lifetime_300K_fs": 30, "electronic_thermal_conductivity_by_wiedemann_franz_300K_W_per_m_K": 43, "plasma_energy_eV": 3.1, "plasma_energy_by_axis_eV": {"a": 3.1, "c": 3.2}, "root_mean_square_fermi_speed_1e6_m_per_s": 0.54, "states_of_both_spins_at_fermi_level_per_eV_per_atom": 0.17, "electron_phonon_coupling_lambda": 0.15, "transport_electron_phonon_coupling": 0.15, "phonon_energy_below_which_half_of_the_transport_coupling_lies_meV": 21, "phonon_energy_below_which_half_of_the_resistivity_at_77K_lies_meV": 19}, "ground_state": {"method": "r²SCAN", "program": "dft", "energy_above_hull_meV_per_atom": 6, "magnetic_order": "none"}, "notes_on_the_results": {"notes": ["The values aren't for the structure given, but for the one to which it relaxes again in PBEsol without spin–orbit coupling, where its volume is 0.6% smaller.", "The density of states is averaged over much less than 0.1 eV, and a mean over that range differs from it.", "In μΩ cm, the resistivity is 1207 times the transport coupling, λ_tr, over the square of the plasma energy in eV, times 0.91 for how fully 300 K excites the phonons, and times 1.01 for the rest: the current favours the states that scatter least, and the bands change within kT of the Fermi level. The rise with temperature and the value at 77 K are by Ziman's formula, which at 77 K lay 10 to 80% above the full Boltzmann equation in our tests.", "The wire is a square one along c, the best of three directions at right angles, whose walls scatter every electron diffusely. Wires in other directions may differ: in our two tests on cubic metals, they gave up to 7% more in NiAl, and about twice as much in ReO₃.", "The mean free path isn't scaled to the converged plasma energy, and its convergence with the mesh for the Fermi surface wasn't checked. With an eighth of the points on the mesh for the Fermi surface, the resistivity comes out 1% higher, and the wire's differs by under 1%. The full mesh's density of states is within 3% of the converged one. The phonons' own mesh wasn't refined."]}, "run_times": {"this_property": ["PBEsol single point (4 atoms, 150 k-points): 4 s on 4 vCPUs (AMD EPYC).", "PBEsol relaxation, 2 runs (4 atoms): 7 s (648 k-points, 5 steps) and 11 s (3,600 k-points, 6 steps) on 4 vCPUs.", "PBEsol+SOC DFPT electron–phonon coupling with its ground state, Boltzmann resistivity and Eliashberg equations (4 atoms, 864 k-points, 32-point q-mesh, 16,384-point fine k- and q-mesh): 10 min on 60 vCPUs (AMD EPYC).", "Together these used 10 vCPU-hours."]}}